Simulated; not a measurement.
{"formula": "SmPd2As2", "space_group": "I4/mmm", "property": "plasma frequency and Fermi velocity", "method": {"name": "r²SCAN", "program": "Our DFT code and BoltzTraP2 26.3.1", "known_error": "In our tests on 28 metals, its plasma frequencies missed the measured ones by 13% in the median and were mostly too high, most of all in the magnets Fe and FeSn, at 1.7 and 2.6 times the measured."}, "notes": ["BoltzTraP2 interpolated the bands from 525 irreducible k-points. The sums over the Fermi surface are at 300 K, without spin–orbit coupling. The plasma frequency is Drude's, unscreened. All electrons are taken to have one mean free path λ, which isn't calculated. Correlations that make electrons heavier are left out.", "The remaining notes are on the crystal's structure and ground state.", "A real form can lie above another if it is made at high pressure or temperature. DFT can also misrank two forms, as r²SCAN puts rutile above anatase, and hcp Co above bcc.", "Sm is calculated as trivalent, with its 4f electrons held in the core, so their moment and levels are left out. Its PAW file is pslibrary's, regenerated with an added f projector that was set by agreement with VASP."], "caution": "The crystal's structure or ground state is in some doubt; see the notes after the results.", "values": {"plasma_frequency_eV": 4.25, "rms_fermi_velocity_1e5_m_per_s": 6.75, "resistivity_times_mean_free_path_1e-16_ohm_m2": 19.0, "lowest_plasma_frequency_eV": 4.02, "highest_plasma_frequency_eV": 4.68, "resistivity_times_mean_free_path_along_best_axis_1e-16_ohm_m2": 15.4, "resistivity_times_mean_free_path_along_worst_axis_1e-16_ohm_m2": 21.5}, "structure": {"cell": {"a": 4.232, "c": 10.478}, "sites": [["Sm", "2a", 0, 0, 0], ["Pd", "4d", 0, 0.5, 0.25], ["As", "4e", 0, 0, 0.3823]], "relaxed_in": "r²SCAN", "starting_structure": "a calculated one from the Materials Project"}, "ground_state": {"method": "r²SCAN", "program": "our DFT code", "energy_above_hull_meV_per_atom": 57, "magnetic_order_without_4f_moments": "none"}, "notes_on_the_results": {"notes": ["The plasma frequency is 4.02 eV in the ab plane and 4.68 along c, with a root mean square of 4.25. On their own k-mesh, these sums have 0.29 states per eV and atom at the Fermi level.", "The resistivity times λ is 21.5 × 10⁻¹⁶ Ω m² in the ab plane and 15.4 along c, with a harmonic mean of 19.0.", "The remaining notes are on the crystal's structure and ground state.", "Another structure of this formula, one built by analogy with a form of SmNi₂As₂, in space group P4/nmm, lies 9 meV per atom below the crystal."]}, "run_times": {"this_property": ["Our DFT code, r²SCAN single point with band energies, 4 runs (5 atoms, 512 k-points): from 12 s (bands at 89 k-points) to 20 s (bands at 320 k-points) on 4 vCPUs (AMD EPYC), summing to 67 s.", "Our DFT code, r²SCAN single point with band energies (5 atoms, 512 k-points, bands at 525 k-points): 9 s on 16 vCPUs (AMD EPYC).", "BoltzTraP2, band interpolation and Boltzmann transport, 3 runs (5 atoms, 3 bands): from 8 s (89 irreducible k-points) to 9 s (525 irreducible k-points) on 4 vCPUs (Intel Xeon), summing to 26 s.", "Together these used 8.6 vCPU-minutes."]}}